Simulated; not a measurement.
{"formula": "NiPd3Sb12", "space_group": "R-3", "property": "electric field gradients and quadrupole couplings", "method": {"name": "r²SCAN+rVV10", "program": "our DFT code", "known_error": "In our tests on 74 crystals, 83 quadrupole couplings of various elements lay typically 10% from the measured ones, and within 25% four times in five, though small ones can be far off."}, "notes": ["The gradients are for atoms at rest. Vzz is the tensor's principal value of largest size. A coupling is the size of eQVzz/h, for the isotope's tabulated quadrupole moment Q (Stone, IAEA, INDC(NDS)-0833, 2021). A site's number counts its element's sites in the structure's order.", "Spin–orbit coupling is left out, which can move the gradients at and beside Sb. In our tests it moved some heavy elements' by next to nothing, and Bi's in Bi₂Se₃ by over half.", "The gradient at Pd is what is left of large parts that cancel. In our repeats of gradients over 0.3 × 10²¹ V/m² that passed our other checks, our DFT code's and VASP's sizes differed by over a quarter at 3 of 36 sites of Pd and 12 of 55 of Pt.", "The gradient at Ni is less sure than the known error says. In our repeats of gradients over 0.3 × 10²¹ V/m² that passed our other checks, our DFT code's and VASP's sizes differed by over a quarter at 17 of 48 sites of Ni and 12 of 44 of Ir, against 4% of all others."], "caution": "Some of these results are doubtful; see the notes after them.", "values": {"sites": {"Ni": {"Vzz_1e21_V_per_m2": -1.18, "asymmetry": 0.0, "isotope": "61Ni", "quadrupole_coupling_size_MHz": 4.64, "highest_NQR_line_MHz": 2.32}, "Pd": {"Vzz_1e21_V_per_m2": -1.01, "asymmetry": 0.58, "isotope": "105Pd", "quadrupole_coupling_size_MHz": 16.1, "highest_NQR_line_MHz": 4.57}, "Sb1": {"Vzz_1e21_V_per_m2": -8.77, "asymmetry": 0.82, "Vzz_axis": "at 22° to its shortest bond (to Ni)", "isotope": "121Sb", "quadrupole_coupling_size_MHz": 115, "highest_NQR_line_MHz": 31.4}, "Sb2": {"Vzz_1e21_V_per_m2": 8.74, "asymmetry": 0.75, "Vzz_axis": "at 84° to its shortest bond (to Pd)", "isotope": "121Sb", "quadrupole_coupling_size_MHz": 115, "highest_NQR_line_MHz": 31.6}}}, "structure": {"cell": {"a": 13.256, "c": 8.141}, "sites": [["Ni", "3a", 0, 0, 0], ["Pd", "9e", 0.5, 0, 0], ["Sb", "18f", 0.0112, 0.1717, 0.8361], ["Sb", "18f", 0.0511, 0.6019, 0.2954]], "relaxed_in": "r²SCAN+rVV10", "starting_structure": "a guess, made by putting other elements into another crystal's structure, and relaxing or resizing it with learned potentials"}, "ground_state": {"method": "r²SCAN+rVV10", "program": "our DFT code", "energy_above_hull_meV_per_atom": 33, "magnetic_order": "none"}, "notes_on_the_results": {"notes": ["By Löwdin's projections, Sb1's p orbital along the axis of Vzz holds 1.17 electrons, and the two across it 1.05 each on average; Sb2's p orbital along the axis of Vzz holds 1.01 electrons, and the two across it 1.11 each on average. These counts move charge from anions to cations, so they compare only between sites with like neighbours, and to about 0.03 electron. In our tests an imbalance of under 0.2 electron followed the gradient poorly.", "At Ni and Pd, a coarser mesh of k-points may change the gradient by up to a quarter, or by 0.04 × 10²¹ V/m² where it is small.", "Where the asymmetry is near 1, Vzz's sign and axis say little."]}, "run_times": {"this_property": ["Our DFT code, r²SCAN+rVV10 single point with electric field gradients, 2 runs (16 atoms): 25 s (6×6×6 k-mesh) and 41 s (8×8×8 k-mesh) on 16 vCPUs (AMD EPYC).", "Our DFT code, r²SCAN+rVV10 single point (16 atoms, 6×6×6 k-mesh): 25 s on 16 vCPUs (AMD EPYC).", "Together these used 24 vCPU-minutes."]}}